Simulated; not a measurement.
{"formula": "GdAs", "space_group": "Fm-3m", "property": "Bader charges", "method": {"name": "r²SCAN+rVV10, with Bader's analysis of the density", "program": "our DFT code", "known_error": "In our tests on over 100 crystals, our DFT code's and VASP's mean charges of an element differed by 0.01 e in the median, and by about 0.3 e at most, in perchlorates, where our DFT code's match a calculation with all the electrons."}, "notes": ["A Bader charge is not an oxidation state: in a salt it's usually smaller, and in an alloy it also counts how the atoms share the space.", "Our own script averages the atoms' charges, and gives any maximum of the density on a bond between two like atoms of a non-metal or metalloid to those atoms.", "Electrons between the atoms, as in an electride, count as an atom's unless the density has a maximum there."], "caution": "The crystal's structure or ground state is in some doubt; see the notes after the results.", "values": {"mean_charges_e": {"Gd": 1.7, "As": -1.7}, "mean_basin_volumes_Å3": {"Gd": 17.9, "As": 32.5}}, "structure": {"cell": {"a": 5.862}, "sites": [["Gd", "4a", 0, 0, 0], ["As", "4b", 0.5, 0.5, 0.5]], "relaxed_in": "r²SCAN+rVV10", "starting_structure": "a measured one from the Crystallography Open Database"}, "ground_state": {"method": "r²SCAN+rVV10", "program": "our DFT code", "energy_above_hull_meV_per_atom": 0, "magnetic_order": "antiferromagnetic", "kind_of_order_is_decided_in_this_method": false}, "notes_on_the_results": {"notes": ["The remaining notes are on the crystal's structure and ground state.", "The magnetic order is undecided, since the lowest states are too close to rank with confidence.", "r²SCAN+rVV10 can choose the wrong magnetic order in a metal."]}, "run_times": {"this_property": ["Our DFT code, r²SCAN+rVV10 single point with Bader charges (4 atoms, 2,048 k-points, spin-polarised): 15 s on 16 vCPUs (AMD EPYC)."]}}